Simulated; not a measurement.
{"formula": "Tl2SnTe5", "space_group": "I4/mcm", "property": "plasma frequency and Fermi velocity", "method": {"name": "r²SCAN+rVV10", "program": "The DFT code and BoltzTraP2 26.3.1", "known_error": "In our tests on 28 metals, its plasma frequencies missed the measured ones by 13% in the median and were mostly too high, most of all in the magnets Fe and FeSn, at 1.7 and 2.6 times the measured."}, "notes": ["BoltzTraP2 interpolated the bands from 657 irreducible k-points. The sums over the Fermi surface are at 300 K, without spin–orbit coupling. The plasma frequency is Drude's, unscreened. All electrons are taken to have one mean free path λ, which isn't calculated. Correlations that make electrons heavier are left out."], "caution": "Some of these results are doubtful; see the notes after them.", "structure": {"cell": {"a": 8.376, "c": 15.229}, "sites": [["Tl", "4a", 0, 0, 0.25], ["Tl", "4c", 0, 0, 0], ["Sn", "4b", 0, 0.5, 0.25], ["Te", "4d", 0, 0.5, 0], ["Te", "16l", 0.185, 0.685, 0.1354]], "relaxed_in": "r²SCAN+rVV10", "starting_structure": "a calculated one from the Materials Project"}, "values": {"plasma_frequency_eV": 0.28, "rms_fermi_velocity_1e5_m_per_s": 2.57, "resistivity_times_mean_free_path_1e-16_ohm_m2": null, "lowest_plasma_frequency_eV": 0.25, "highest_plasma_frequency_eV": 0.33, "resistivity_times_mean_free_path_along_best_axis_1e-16_ohm_m2": null, "resistivity_times_mean_free_path_along_worst_axis_1e-16_ohm_m2": null}, "ground_state": {"method": "r²SCAN+rVV10", "program": "dft", "energy_above_hull_meV_per_atom": 0, "magnetic_order": "none"}, "notes_on_the_results": {"notes": ["The plasma frequency is 0.25 eV in the ab plane and 0.33 along c, with a root mean square of 0.28. On their own k-mesh, these sums have 0.015 states per eV and atom at the Fermi level.", "The resistivity times λ is 2000 × 10⁻¹⁶ Ω m² in the ab plane and 1400 along c, with a harmonic mean of 1700. A product of over 999 isn't given as a value, since it is only rough, and the k-mesh's noise can make it far too low.", "In this method it has few carriers, whose number rests on a slight overlap of the bands, so these figures are only rough.", "The remaining notes are on the crystal's structure and ground state.", "The ground state's bands, in r²SCAN+rVV10, touch or overlap only slightly, and that functional can close a real gap."]}, "run_times": {"this_property": ["r²SCAN+rVV10 single point with band energies, 9 runs (16 atoms, 75 k-points): from 7 s (bands at 20 k-points) to 1.9 min (bands at 657 k-points) on 16 vCPUs, summing to 8.3 min.", "BoltzTraP2, band interpolation and Boltzmann transport, 5 runs (16 atoms, 4 bands): from 2 s (20 irreducible k-points) to 6 s (657 irreducible k-points) on 4 vCPUs (AMD EPYC), summing to 15 s.", "Together these used 2.2 vCPU-hours."]}}